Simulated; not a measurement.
{"formula": "Ta3Nb4Ni6", "space_group": "R-3m", "property": "optical response and colour of a metal", "method": {"name": "r²SCAN", "program": "dft", "known_error": "In our tests on 21 metals, its reflectance near 633 nm missed the measured one by 4 percentage points in the median, but by 19 to 28 in copper, TiN and AuAl₂, and in an earlier test by 38 in VN."}, "notes": ["The spectrum is that of independent particles, without local fields or spin–orbit coupling. The free electrons' damping isn't calculated, but taken as 0.1 eV. The transitions between bands are smeared by 0.1 eV, and their lifetimes, which would smooth peaks and dips, are left out.", "A reflectance is a flat surface's at normal incidence, and the colour is that of its mirror reflection in daylight. They and ε are means over polarisations. The film is free-standing and has that mean ε, and the sunlight is AM1.5G. The sphere is far smaller than the wavelength, and a value for a range is a mean over photon energy.", "The lowest plasmon is taken as the first energy at which ε₁ rises through zero with an ε₂ under 2, or under 5 if that zero is sharp. The strongest peak of energy loss can lie far higher. Over 8 eV ε₁ often grazes zero, so the plasmon can be many eV wide, and another zero could have counted. Its energy hasn't been tested against measurement."], "structure": {"cell": {"a": 4.914, "c": 26.626}, "sites": [["Ta", "3a", 0, 0, 0], ["Ta", "6c", 0, 0, 0.1646], ["Nb", "6c", 0, 0, 0.3468], ["Nb", "6c", 0, 0, 0.4518], ["Ni", "18h", 0.1637, 0.8363, 0.7452]], "relaxed_in": "r²SCAN", "starting_structure": "a guess, made by putting other elements into another crystal's structure, and relaxing or resizing it with learned potentials"}, "values": {"unscreened_plasma_energy_of_free_electrons_eV": 2.79, "least_unscreened_plasma_energy_over_polarisations_eV": 2.62, "polarisation_of_plasmon_and_onset": "along c", "lowest_plasmon_eV": 9.24, "interband_onset_eV": null, "reflectance_percent": {"450 nm": 57, "550 nm": 58, "633 nm": 58, "650 nm": 60}, "permittivity_at_633_nm": {"ε1": -2.7, "ε2": 24}, "interband_ε2": {"0.5 eV": 133, "0.75 eV": 94, "1 eV": 54, "1.25 eV": 41, "1.5 eV": 34, "2 eV": 24, "3 eV": 19, "5 eV": 12}, "plasmonic_quality_−ε1/ε2_at_633_nm": 0.11, "colour_CIELAB": {"L*": 81, "a*": 0, "b*": 0, "C*": 0}, "sunlight_absorbed_by_an_opaque_piece_percent": 35, "daylight_through_a_10_nm_film_percent": 17, "width_of_hyperbolic_range_eV": 0.0, "absorption_of_a_small_sphere_in_water_um2_per_um3": {"400 to 700 nm": 12, "700 to 1350 nm": 3.8}, "mean_interband_ε2_from_800_to_2500_nm": 66}, "ground_state": {"method": "r²SCAN", "program": "dft", "energy_above_hull_meV_per_atom": 2, "magnetic_order": "none"}, "notes_on_the_results": {"notes": ["The free electrons' plasma energy is 2.79 eV (2.6 across c and 3.1 along c). The plasmon is given for light polarised along c, where the crystal conducts best. That polarisation's ε₁ first rises through zero at 2.00 eV, but with an ε₂ of 21 that is too damped to count as a plasmon. The lowest zero that is sharp, or has little loss, is the plasmon at 9.24 eV.", "For light polarised along c, the ε₂ of the transitions between bands is already over 1 at 0.3 eV, the lowest energy that is looked at, so no onset is given. A clear window, in which it stays under 1 just above the plasmon, is looked for only where the plasmon lies under 5 eV.", "At 633 nm, depending on the polarisation, it reflects 60% across c and 55% along c, a contrast of 5 points.", "The absorption of a small sphere of it in water has no strong, clear peak between 0.5 and 5 eV, but rises to 45 μm² per μm³ by 5 eV. The sphere's plasmon needs ε₁ near −3.5 and a small ε₂.", "From 2.00 eV to 2.70 eV, ε₁ is negative for one polarisation and positive for another, and that is the widest of several such stretches. But to count as hyperbolic it has to be larger in size than ε₂ in both, and no such range is 0.05 eV wide. Within that stretch it comes nearest at 2.44 eV, where ε is −4.1 + 25i across c and 1.2 + 22i along c."]}, "run_times": {"this_property": ["r²SCAN single point with independent-particle optics (13 atoms, 392 k-points, 224 bands, k·p interpolation between the k-points): 3.3 min on 4 vCPUs (AMD EPYC)."]}}